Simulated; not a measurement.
{"formula": "La2Ir3Pd2B4", "space_group": "Fmmm", "property": "relaxed structure and formation energy", "method": {"name": "r²SCAN", "program": "dft", "known_error": "On alloys and other crystals with few anions or none in our tests, it missed measured formation enthalpies by 0.05 eV per atom and volumes by 1.5% on average. Its competing phases and elements may have used any of our builds. Put on one zero, their energies agreed within 0.13 meV per atom in nine of ten, but about one magnetic run in fifty ended in another state."}, "notes": ["A learned potential took the relaxation's first steps, and DFT finished it. No distortion of lower symmetry was looked for, except any that an order of spins or orbitals brings, so the crystal may be unstable against one.", "The values with spin–orbit coupling rest on a further run, with no atom moved. All the others leave it out.", "The hull is built from a list of measured and predicted phases of these elements, in the same method. Most of those were relaxed by a learned potential and then loosely by DFT, which in a few left the potential's cell as it was.", "In our tests the cohesive energies of 22 transition metals missed by 0.4 eV per atom on average, and a compound carries its elements' errors in proportion.", "The states at the Fermi level are averaged over about 0.1 eV.", "A label such as Ir1 counts that element's sites, in the structure's order.", "Our list of phases has no other structure of this formula, so none was compared."], "values": {"formation_energy_eV_per_atom": -0.677, "energy_above_hull_meV_per_atom": 99, "cohesive_energy_eV_per_atom": 6.33, "band_gap_eV": 0.0, "states_at_fermi_level_per_eV_per_atom": 0.4, "unenhanced_sommerfeld_coefficient_mJ_per_K2_per_mol_of_atoms": 0.94, "density_g_per_cm3": 11.4, "volume_Å3_per_atom": 14.71, "magnetic_order": "none", "formation_energy_with_spin_orbit_eV_per_atom": -0.672, "band_gap_with_spin_orbit_eV": 0.0, "states_at_fermi_level_with_spin_orbit_per_eV_per_atom": 0.38, "dimensions_of_bonding": 3, "is_polar": false, "nearest_neighbours_Å": {"Ir–B": 2.13, "Pd–B": 2.29, "La–B": 2.93}, "neighbours": {"La": "6 B (2 at 2.93 and 4 at 3.18 Å), 6 Ir (4 at 3.18 and 2 at 3.19 Å), 3 La (1 at 3.31 and 2 at 3.58 Å) and 4 Pd at 3.40 Å [2 more B at 3.64 Å]", "Ir1": "4 B at 2.23 Å, 4 Pd at 2.96 Å and 4 La at 3.19 Å", "Ir2": "4 B at 2.13 Å, 2 Ir at 2.73 Å, 2 Pd at 2.81 Å and 4 La at 3.18 Å [IrB₄ tetrahedron, angles 100 to 123°]", "Pd": "4 B at 2.29 Å, 2 Pd at 2.73 Å, 4 Ir (2 at 2.81 and 2 at 2.96 Å) and 4 La at 3.40 Å", "B": "3 Ir (2 at 2.13 and 1 at 2.23 Å), 2 Pd at 2.29 Å and 3 La (1 at 2.93 and 2 at 3.18 Å)"}, "lowest_mixture_of_other_formulas": [{"formula": "LaIr2B2", "space_group": "Fddd", "share_of_atoms": 0.671, "formation_energy_eV_per_atom": -0.848, "structure_is_by_analogy": true}, {"formula": "LaPd4B", "space_group": "Pnma", "share_of_atoms": 0.234, "formation_energy_eV_per_atom": -0.677, "structure_is_by_analogy": true}, {"formula": "La2IrB10", "space_group": "Pbam", "share_of_atoms": 0.056, "formation_energy_eV_per_atom": -0.678, "structure_is_from": "Alexandria"}, {"formula": "Pd2B", "space_group": "Pnnm", "share_of_atoms": 0.039, "formation_energy_eV_per_atom": -0.277, "structure_is_from": "the Materials Project"}], "energy_above_that_mixture_meV_per_atom": 99}, "structure": {"cell": {"a": 5.462, "b": 10.527, "c": 11.259}, "sites": [["La", "8i", 0, 0, 0.3531], ["Ir", "4a", 0, 0, 0], ["Ir", "8f", 0.25, 0.25, 0.25], ["Pd", "8e", 0.25, 0.25, 0], ["B", "16m", 0, 0.1541, 0.1362]], "relaxed_in": "r²SCAN", "before_relaxation": {"source": "a calculated one from the Open Quantum Materials Database", "space_group": "Fmmm", "cell": {"a": 5.484, "b": 10.548, "c": 11.305}, "sites": [["La", "8i", 0, 0, 0.3529], ["Ir", "4a", 0, 0, 0], ["Ir", "8f", 0.25, 0.25, 0.25], ["Pd", "8e", 0.25, 0.25, 0], ["B", "16m", 0, 0.1528, 0.1366]]}}, "notes_on_the_results": {"notes": ["The formation energy is relative to double hcp La, fcc Ir, fcc Pd (ferromagnetic in r²SCAN, unlike the real metal; the moments lower that metal by about 10 meV per Pd atom) and α-rhombohedral B.", "No lower state came from starting with parallel spins."]}, "run_times": {"relaxation_and_ground_state": ["The learned potential PET-MAD, first guess at the structure, which DFT may not use (11 atoms): 13 s on 4 vCPUs (AMD EPYC).", "r²SCAN single point, 4 runs (11 atoms): from 16 s (240 k-points, light settings) to 32 s (240 k-points, spin-polarised, light settings) on 4 vCPUs (Intel Xeon), summing to 93 s.", "r²SCAN single point (11 atoms, 640 k-points): 8 s on 16 vCPUs (AMD EPYC).", "r²SCAN relaxation (11 atoms, 256 k-points, 7 steps): 11 s on 16 vCPUs (AMD EPYC).", "r²SCAN single point with band energies (11 atoms, 7×7×7 k-mesh, bands at 258 k-points): 14 s on 16 vCPUs (Intel Xeon).", "r²SCAN single point with density of states (11 atoms, 162 k-points, 1,296-point k-mesh for the density of states): 9 s on 16 vCPUs (AMD EPYC).", "r²SCAN+SOC single point with density of states (11 atoms, 162 k-points, 1,296-point k-mesh for the density of states): 26 s on 16 vCPUs (AMD EPYC).", "Together these used 25 vCPU-minutes."]}}